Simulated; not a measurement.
{"formula": "ScTaNbO6", "space_group": "P4_2nm", "property": "Bader charges", "method": {"name": "r²SCAN, with Bader's analysis of the density", "program": "our DFT code", "known_error": "In our tests on over 100 crystals, our DFT code's and VASP's mean charges of an element differed by 0.01 e in the median, and by about 0.3 e at most, in perchlorates, where our DFT code's match a calculation with all the electrons."}, "notes": ["A Bader charge is not an oxidation state: in a salt it's usually smaller, and in an alloy it also counts how the atoms share the space.", "Our own script averages the atoms' charges, and gives any maximum of the density on a bond between two like atoms of a non-metal or metalloid to those atoms.", "The values leave out spin–orbit coupling.", "The remaining notes are on the crystal's structure and ground state.", "r²SCAN can choose the wrong magnetic order, or give one to a crystal that really has none."], "caution": "The crystal's structure or ground state is in some doubt; see the notes after the results.", "values": {"mean_charges_e": {"Sc": 2.14, "Ta": 3.04, "Nb": 2.56, "O": -1.29}, "mean_basin_volumes_Å3": {"Sc": 8.4, "Ta": 9.0, "Nb": 10.4, "O": 13.2}}, "structure": {"cell": {"a": 4.76, "c": 9.443}, "sites": [["Sc", "2a", 0, 0, 0], ["Ta", "2a", 0, 0, 0.3395], ["Nb", "2a", 0, 0, 0.6691], ["O", "4c", 0.1932, 0.1932, 0.4943], ["O", "4c", 0.2013, 0.2013, 0.1772], ["O", "4c", 0.2061, 0.2061, 0.8321]], "relaxed_in": "r²SCAN", "starting_structure": "a calculated one from the Alexandria database"}, "ground_state": {"method": "r²SCAN", "program": "our DFT code", "energy_above_hull_meV_per_atom": 59, "magnetic_order": "antiferromagnetic"}, "notes_on_the_results": {"notes": ["The remaining notes are on the crystal's structure and ground state.", "Without a U, the gap in r²SCAN of a compound with moments on an open d shell can be several times too narrow."]}, "run_times": {"this_property": ["Our DFT code, r²SCAN single point with Bader charges (36 atoms, 96 k-points, spin-polarised): 85 s on 16 vCPUs (AMD EPYC)."]}}